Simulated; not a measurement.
{"formula": "Sr4GeN4", "space_group": "P2_1/c", "property": "Bader charges", "method": {"name": "r²SCAN, with Bader's analysis of the density", "program": "our DFT code", "known_error": "In our tests on over 100 crystals, our DFT code's and VASP's mean charges of an element differed by 0.01 e in the median, and by about 0.3 e at most, in perchlorates, where our DFT code's match a calculation with all the electrons."}, "notes": ["A Bader charge is not an oxidation state: in a salt it's usually smaller, and in an alloy it also counts how the atoms share the space.", "Our own script averages the atoms' charges, and gives any maximum of the density on a bond between two like atoms of a non-metal or metalloid to those atoms.", "The remaining notes are on the crystal's structure and ground state.", "The gap in r²SCAN is typically 20 to 30% too narrow, by our tests."], "caution": "The crystal's structure or ground state is in some doubt; see the notes after the results.", "values": {"mean_charges_e": {"Sr": 1.42, "Ge": 1.74, "N": -1.86}, "mean_basin_volumes_Å3": {"Sr": 19.0, "Ge": 10.2, "N": 19.6}}, "structure": {"cell": {"a": 9.773, "b": 6.408, "c": 11.683, "beta": 115.85}, "sites": [["Sr", "4e", 0.044, 0.081, 0.3753], ["Sr", "4e", 0.1548, 0.0792, 0.151], ["Sr", "4e", 0.3547, 0.6489, 0.2291], ["Sr", "4e", 0.4198, 0.2445, 0.4568], ["Ge", "4e", 0.2314, 0.6468, 0.4483], ["N", "4e", 0.0934, 0.7469, 0.511], ["N", "4e", 0.1644, 0.0708, 0.824], ["N", "4e", 0.2987, 0.6211, 0.884], ["N", "4e", 0.3979, 0.5299, 0.6047]], "relaxed_in": "r²SCAN", "starting_structure": "a calculated one from the Open Quantum Materials Database"}, "ground_state": {"method": "r²SCAN", "program": "our DFT code", "energy_above_hull_meV_per_atom": 0, "magnetic_order": "none"}, "notes_on_the_results": {"notes": ["The remaining notes are on the crystal's structure and ground state.", "Learned potentials relaxed some other structures of this formula and put them higher, and DFT didn't calculate them, so one may still be lower."]}, "run_times": {"this_property": ["Our DFT code, r²SCAN single point with Bader charges (36 atoms, 72 k-points): 29 s on 16 vCPUs (AMD EPYC)."]}}